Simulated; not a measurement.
{"formula": "Ag2BeSnSe4", "space_group": "I-42m", "property": "thermal expansion", "method": {"name": "the quasi-harmonic approximation to first order (Grüneisen's relation), by finite displacements in r²SCAN+rVV10", "program": "The DFT code for the forces and stresses, with our own scripts for the phonons and their sums", "known_error": "In our test of r²SCAN on 31 insulators without moments, mostly simple and all bonded in three dimensions, which left out unsettled results, the mean coefficient near 300 K was typically 9% from the measured one, and nine in ten were within 20%."}, "notes": ["Wavevectors q are in the reciprocal axes of the conventional cell.", "The values leave out spin–orbit coupling.", "The remaining notes are on the crystal's structure and ground state.", "The ground state's two gaps alone don't show whether spin–orbit coupling has inverted the bands.", "r²SCAN+rVV10 puts Cu's and Ag's filled d levels too high, so such a compound's gap is typically 0.6 to 1.1 eV too narrow, and can close."], "structure": {"cell": {"a": 5.52, "c": 12.643}, "sites": [["Ag", "4d", 0, 0.5, 0.25], ["Be", "2a", 0, 0, 0], ["Sn", "2b", 0, 0, 0.5], ["Se", "8i", 0.2254, 0.2254, 0.1116]], "relaxed_in": "r²SCAN+rVV10", "starting_structure": "a calculated one, made by putting other elements into a structure from the Materials Project or the Crystallography Open Database and relaxing it with the learned potential PET-OMat"}, "values": {"mean_linear_expansion_at_300_K_1e-6_per_K": null}, "ground_state": {"method": "r²SCAN+rVV10", "program": "dft", "energy_above_hull_meV_per_atom": 54, "magnetic_order": "none"}, "notes_on_the_results": {"notes": ["The expansion isn't settled, since its modes vary too much over the zone: a set of wavevectors and a finer one give mean linear coefficients of 4.6 and 4.5 × 10⁻⁶/K, and differ by up to 3.5 along an axis. The numbers that follow may be far off, and aren't counted as results. The phonons are frozen waves at 3 special wavevectors, in supercells of up to 16 atoms, with the crystal pulled and pushed by up to 0.8%. As a check, a set that samples the zone more coarsely (2 special wavevectors, in supercells of up to 16 atoms) gives a mean coefficient of 4.6 × 10⁻⁶/K and a mean Grüneisen parameter of 0.50, both at 300 K. Along an axis the two sets' coefficients differ by up to 3.5 × 10⁻⁶/K. Both sets were chosen by the learned potentials PET-OMAD and PET-MAD, which give 14.5 and 8.7 × 10⁻⁶/K for the mean coefficient at 300 K, on structures that the potentials relaxed and DFT didn't.", "At 300 K the mean linear coefficient is 4.5 × 10⁻⁶/K: 2.0 across c and 9.4 along c. The mean coefficient is 0.6 at 100 K, 3.5 at 200 K, 5.0 at 400 K, 5.2 at 500 K, 5.4 at 700 K, 5.6 at 1000 K and 5.6 at 1300 K, and averages 5.3 from 300 to 1000 K. The modes and the stiffness are kept as at 0 K, so above 300 K a real crystal's coefficient usually rises further than these do.", "At 300 K the coefficient is the mean Grüneisen parameter, 0.49, times the heat capacity, 1.60 J/(K cm³), over three times the bulk modulus, 58.0 GPa by Reuss's bound, all at the volume that zero-point motion gives at 0 K. The first two multiply to the thermal pressure coefficient, by which the pressure rises at fixed volume: 0.78 MPa/K. The full quasi-harmonic approximation, which lets the crystal soften as it swells, gives 4.7 × 10⁻⁶/K, which is no surer. Here the full approximation takes each frequency as a straight line in the strain. In our test on seven cubic crystals, a fifth to a third of its rise over the first-order value came from that simplification.", "The lowest third of the modes, at 48 cm⁻¹ on average and with 51% of their kinetic energy on Ag, have a Grüneisen parameter of −1.43, and add −4.7 × 10⁻⁶/K to the mean coefficient. For the middle third (144 cm⁻¹, 74% on Se) those are 1.53 and 4.8, and for the highest (294 cm⁻¹, 45% on Se) 1.56 and 4.3. In the coarser set of wavevectors the parameters differ from these by up to 0.02, and the frequencies by up to 1%.", "Modes with a negative Grüneisen parameter, which stiffen as the crystal swells, take 5.0 × 10⁻⁶/K from the mean coefficient, which is 53% of what the rest adds. In the coarser set that share is 52%. They lie at 30 cm⁻¹ on average, with 62% of their kinetic energy on Ag.", "If the cell were held, the thermal pressure would grow by 0.71 across c and 1.03 along c, in MPa/K. The compliances that turn that into strain, at the volume of 0 K, are S₁₁ + S₁₂ = 15.5, S₁₃ = −8.76 and S₃₃ = 21.3 per TPa.", "Zero-point motion changes the static crystal's volume by +0.47%, and warming to 300 K by a further +0.14%, which makes 24.22 Å³ per atom. That takes the bulk modulus from the static crystal's 59.1 GPa to 57.7. The heat capacity at 300 K is 23.2 J/(K·mol of atoms) at constant volume, and 23.3 at constant pressure.", "The calculated modes' frequencies follow, in cm⁻¹ at the volume of 0 K, with each one's Grüneisen parameter under an even pressure in brackets. At the zone-boundary point q = (0, 0, 1), which stands for 25.0% of the zone: 2 × 26 (−4.00), 29 (−3.56), 2 × 42 (−1.81), 2 × 54 (0.07), 74 (−0.17), 96 (1.61), 112 (1.34), 2 × 138 (1.77), 2 × 156 (1.46), 170 (1.30), 183 (1.92), 184 (1.36), 198 (1.61), 2 × 217 (1.30), 224 (1.53), 2 × 410 (1.89), 498 (1.76). At q = (1/2, 0, 1/2), which stands for 50.0% of the zone: 26 (−5.02), 30 (−3.28), 40 (−0.12), 43 (−0.06), 54 (0.17), 57 (0.14), 81 (0.37), 86 (0.34), 98 (1.10), 124 (2.12), 135 (1.22), 136 (1.84), 158 (1.31), 158 (1.26), 172 (1.74), 176 (1.61), 183 (1.46), 187 (1.69), 211 (1.31), 226 (1.37), 232 (1.20), 413 (1.88), 420 (1.76), 464 (1.97). At q = (1/2, 1/2, 0), which stands for 25.0% of the zone: 22 (−6.55), 28 (−2.57), 36 (−2.06), 44 (−2.41), 44 (−0.62), 49 (−1.03), 54 (−1.12), 68 (0.94), 98 (1.22), 128 (1.90), 135 (1.76), 137 (1.35), 139 (1.76), 159 (1.49), 180 (1.61), 183 (1.37), 191 (1.53), 193 (1.46), 218 (1.32), 219 (1.33), 226 (1.23), 407 (1.96), 418 (1.88), 495 (1.77).", "In DFT the crystal has no imaginary mode at the wavevectors that were calculated for these numbers, near the volume that zero-point motion gives it. The electrons are smeared by 0.25 eV, which can hide an instability that comes from states near the Fermi level. The crystal is stable throughout the zone in the learned potentials PET-OMAD, PET-MAD and PET-OMat, on structures that the potentials relaxed and DFT didn't. Left out are defects, melting and other changes of phase, and any anharmonicity beyond the modes' shift with strain.", "A separate calculation of its harmonic spectrum, by frozen waves, found no imaginary mode at its own wavevectors."]}, "run_times": {"this_property": ["The learned potential PET-OMAD, relaxation, and quasi-harmonic phonons in supercells (8-atom unit cell): 90 s on 4 vCPUs (Intel Xeon).", "The learned potential PET-MAD, relaxation, and quasi-harmonic phonons in supercells (8-atom unit cell): 1.9 min on 4 vCPUs (Intel Xeon).", "The learned potential PET-OMat, relaxation, and quasi-harmonic phonons in supercells (8-atom unit cell): 90 s on 4 vCPUs (Intel Xeon).", "r²SCAN+rVV10 single point (8 atoms, 512 k-points): 24 s on 4 vCPUs (AMD EPYC).", "r²SCAN+rVV10 single point, 13 runs (8 atoms, 512 k-points): 51 s to 3.1 min each on 4 vCPUs (Intel Xeon), summing to 21 min.", "r²SCAN+rVV10 single point, 96 runs (16 atoms): from 21 s (72 k-points) to 63 s (90 k-points) on 16 vCPUs (Intel Xeon), summing to 52 min.", "Together these used 16 vCPU-hours."]}}